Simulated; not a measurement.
{"material": "Ir(111) on C-ended W₂C(110) (ζ-Fe₂N structure)", "family": "metal films on ceramics with which they would react", "design": {"metal": "Ir(111)", "substrate": "W2C(110):C"}, "interface": "Ir(111) on C-ended W₂C(110) (ζ-Fe₂N structure)", "metal_structure": "fcc", "model": "A clean film on a clean face, at 0 K. It is strained to a common cell with at least six of its atoms to a layer, and never to a smaller one or a multiple of that, even where the two lattices match, so it usually meets the face at many different sites. The work of adhesion is the work to part them, or twice the metal's surface energy if that is less. The contact angle follows from it by the Young–Dupré equation.", "method": "r²SCAN+rVV10 with PAW at 450 eV, in the DFT code. The learned potential PET-MAD searched for the face's reconstruction and the film's placing, and DFT relaxed the lowest that it found, with the ceramic's lower half held and the film's outer layers rigid. There is no dipole correction. Each material's crystal and surface energy, and an insulator's band edges, were calculated once beforehand, and aren't among this design's timed runs.", "check_against_measurements": {"summary": "This method failed its check. On 45 pairs that would react, changes in the work of adhesion were 1.3 J/m² from those of liquid drops, mostly read at second hand, where 0.45 was allowed and predicting none gives 0.94. Under half of the large changes had the right sign. The drops' works were divided by 0.78, for temperature. A real drop lies on the products of its reaction, while this film lies on the unreacted crystal. The angle was not scored, and the height and any barrier are unchecked.", "properties": {}}, "warnings": ["This face's ending names its highest atoms, or an ionic crystal's highest cation, which needn't make up its whole outer plane."], "work_of_adhesion_J_per_m2": 3.92, "work_to_part_J_per_m2": 3.92, "work_to_part_before_sides_relax_J_per_m2": 4.75, "work_to_part_by_PET_MAD_J_per_m2": 3.2, "given_back_as_sides_relax_J_per_m2": {"film": 0.29, "ceramic": 0.55}, "contact_angle_degrees": 70, "metal_surface_energy_J_per_m2": 2.91, "ceramic_surface_energy_mean_of_both_faces_J_per_m2": 3.34, "first_layer_above_highest_ceramic_atom_angstrom": 1.81, "first_layer_to_nearest_ceramic_atom": {"Ir–W": {"least_angstrom": 2.51, "mean_angstrom": 2.71, "film_atoms": 19, "film_atoms_near_the_least": 18, "near_means_within_angstrom": 0.35}, "Ir–C": {"least_angstrom": 2.04, "mean_angstrom": 2.6, "film_atoms": 19, "film_atoms_near_the_least": 8, "near_means_within_angstrom": 0.35}}, "in_the_top_angstrom_of_a_cell_of_the_bare_face": "4 C and 2 W", "area_angstrom2": 119.7, "film_principal_strains": [0.0481, -0.056], "angle_as_laid_between_film_shortest_in_plane_bond_and_face_shortest_repeat_degrees": 8.4, "k_mesh": [3, 2, 1], "crystals": ["W₂C is indexed in Pbcn, with a = 4.710 Å, b = 6.064 Å, c = 5.195 Å, as DFT relaxed it. It started from the Materials Project's entry mp-2034, which PET-MAD relaxed first."], "structure_relaxed_by_PET_MAD": {"cell_angstrom": [[7.679, -5.195, 0.0], [7.679, 10.39, 0.0], [0.0, 0.0, 29.898]], "elements": ["W", "W", "W", "W", "W", "W", "C", "C", "C", "C", "C", "C", "C", "C", "C", "C", "C", "C", "W", "W", "W", "W", "W", "W", "W", "W", "W", "W", "W", "W", "W", "W", "W", "W", "W", "W", "W", "W", "W", "W", "W", "W", "C", "C", "C", "C", "C", "C", "C", "C", "C", "C", "C", "C", "W", "W", "W", "W", "W", "W", "W", "W", "W", "W", "W", "W", "W", "W", "W", "W", "W", "W", "W", "W", "W", "W", "W", "W", "C", "C", "C", "C", "C", "C", "C", "C", "C", "C", "C", "C", "W", "W", "W", "W", "W", "W", "W", "W", "W", "W", "W", "W", "W", "W", "W", "W", "W", "W", "Ir", "Ir", "Ir", "Ir", "Ir", "Ir", "Ir", "Ir", "Ir", "Ir", "Ir", "Ir", "Ir", "Ir", "Ir", "Ir", "Ir", "Ir", "Ir", "Ir", "Ir", "Ir", "Ir", "Ir", "Ir", "Ir", "Ir", "Ir", "Ir", "Ir", "Ir", "Ir", "Ir", "Ir", "Ir", "Ir", "Ir", "Ir", "Ir", "Ir", "Ir", "Ir", "Ir", "Ir", "Ir", "Ir", "Ir", "Ir", "Ir", "Ir", "Ir", "Ir", "Ir", "Ir", "Ir", "Ir", "Ir", "Ir", "Ir", "Ir", "Ir", "Ir", "Ir", "Ir", "Ir", "Ir", "Ir", "Ir", "Ir", "Ir", "Ir", "Ir", "Ir", "Ir", "Ir", "Ir"], "positions_angstrom": [[2.936, 3.013, 15.599], [10.588, 3.054, 15.643], [2.96, -2.108, 15.565], [6.762, 4.808, 15.599], [14.407, 4.76, 15.651], [6.784, -0.469, 15.602], [8.73, -1.27, 15.663], [8.629, 3.824, 15.733], [8.647, 9.083, 15.875], [4.824, 3.928, 15.868], [12.517, 3.872, 15.589], [4.858, -1.271, 15.658], [3.688, 1.268, 14.839], [11.357, 1.287, 14.824], [11.384, 6.494, 14.826], [7.516, 1.309, 14.796], [7.572, 6.53, 14.796], [7.531, -3.905, 14.827], [1.746, 0.442, 14.729], [9.432, 0.477, 14.652], [9.466, 5.637, 14.898], [5.602, 2.152, 14.858], [5.602, 7.306, 14.721], [5.626, -3.053, 14.803], [4.427, 4.786, 13.911], [12.058, 4.821, 13.838], [4.418, -0.361, 13.83], [8.245, -2.213, 13.873], [8.217, 2.992, 13.848], [8.28, 8.219, 13.904], [3.233, 2.186, 12.921], [10.893, 2.188, 12.91], [10.892, 7.378, 12.916], [7.021, 0.421, 12.899], [7.084, 5.612, 12.913], [7.044, -4.789, 12.922], [9.708, -0.415, 12.023], [9.705, 4.783, 12.01], [2.026, -0.404, 12.021], [5.866, 3.015, 12.018], [13.551, 3.003, 12.028], [5.867, -2.19, 12.008], [3.962, 3.921, 11.997], [11.634, 3.914, 11.964], [3.954, -1.283, 11.966], [7.792, -1.315, 11.984], [7.794, 3.881, 11.967], [7.797, 9.075, 11.995], [6.628, 1.306, 11.033], [6.63, 6.495, 11.044], [6.63, -3.9, 11.044], [2.79, 1.302, 11.043], [10.47, 1.296, 11.04], [10.467, 6.494, 11.042], [4.705, 0.436, 11.016], [4.71, 5.624, 11.041], [12.385, 5.629, 11.017], [8.545, -3.032, 11.033], [8.549, 2.167, 11.014], [8.546, 7.365, 11.042], [7.377, 4.774, 10.085], [7.377, 9.969, 10.085], [7.377, -0.422, 10.085], [3.537, 3.019, 10.085], [11.216, 3.019, 10.085], [3.537, -2.176, 10.085], [6.082, 2.163, 9.182], [6.082, 7.358, 9.182], [6.082, -3.032, 9.182], [2.242, 0.434, 9.183], [9.921, 0.434, 9.183], [9.921, 5.629, 9.183], [4.942, 4.869, 8.243], [12.62, 4.869, 8.243], [4.942, -0.327, 8.243], [8.781, -2.272, 8.242], [8.781, 2.923, 8.242], [8.781, 8.118, 8.242], [6.859, 3.91, 8.284], [6.859, 9.105, 8.284], [6.859, -1.285, 8.284], [3.019, 3.883, 8.284], [10.698, 3.883, 8.284], [3.019, -1.313, 8.284], [3.2, 1.137, 5.502], [10.879, 1.137, 5.502], [10.879, 6.332, 5.502], [7.039, 1.46, 5.5], [7.039, 6.655, 5.5], [7.039, -3.735, 5.5], [7.689, 0.428, 7.279], [7.689, 5.623, 7.279], [7.689, -4.768, 7.279], [3.85, 2.17, 7.279], [11.529, 2.17, 7.279], [11.529, 7.365, 7.279], [10.107, -0.471, 6.526], [10.107, 4.724, 6.526], [2.428, -0.471, 6.526], [6.268, 3.07, 6.526], [6.268, 8.265, 6.526], [6.268, -2.126, 6.526], [9.094, -3.071, 5.757], [9.094, 2.124, 5.757], [9.094, 7.319, 5.757], [5.256, 0.473, 5.756], [5.256, 5.668, 5.756], [12.934, 5.668, 5.756], [15.865, 0.366, 17.778], [13.359, 1.002, 17.723], [18.52, -3.603, 17.793], [16.323, -2.291, 17.606], [17.809, 2.098, 17.847], [15.398, 3.09, 17.711], [12.829, 3.567, 17.57], [18.262, -0.43, 17.797], [19.88, 4.064, 17.702], [17.419, 4.881, 17.438], [15.081, 5.797, 17.934], [20.304, 1.259, 17.644], [21.91, 5.978, 17.865], [19.452, 6.705, 17.69], [17.01, 7.495, 17.788], [22.268, 3.15, 17.806], [13.758, -1.91, 17.611], [19.109, 9.5, 17.784], [24.277, 4.951, 17.429], [16.767, -0.955, 19.993], [14.34, -0.153, 19.983], [11.926, 0.668, 20.039], [17.155, -3.723, 19.989], [18.805, 0.959, 20.042], [16.34, 1.785, 20.046], [13.92, 2.582, 19.939], [19.18, -1.808, 19.962], [20.798, 2.833, 19.977], [18.381, 3.67, 19.979], [15.948, 4.487, 20.021], [21.194, 0.096, 19.981], [22.84, 4.781, 19.987], [20.396, 5.565, 20.021], [17.963, 6.343, 19.94], [15.573, 7.291, 20.102], [22.448, 7.556, 19.967], [19.993, 8.294, 20.002], [17.578, 9.148, 19.976], [17.696, -2.203, 22.184], [15.271, -1.383, 22.184], [12.846, -0.563, 22.184], [10.421, 0.258, 22.184], [19.716, -0.289, 22.184], [17.291, 0.531, 22.184], [14.866, 1.351, 22.184], [12.442, 2.172, 22.184], [21.737, 1.625, 22.184], [19.312, 2.445, 22.184], [16.887, 3.265, 22.184], [14.462, 4.085, 22.184], [23.758, 3.539, 22.184], [21.333, 4.359, 22.184], [18.908, 5.179, 22.184], [16.483, 6.0, 22.184], [23.354, 6.273, 22.184], [20.929, 7.093, 22.184], [18.504, 7.914, 22.184], [15.81, 0.166, 24.398], [13.385, 0.987, 24.398], [18.638, -3.388, 24.398], [16.214, -2.568, 24.398], [17.83, 2.08, 24.398], [15.405, 2.901, 24.398], [12.98, 3.721, 24.398], [18.234, -0.654, 24.398], [19.851, 3.994, 24.398], [17.426, 4.815, 24.398], [15.001, 5.635, 24.398], [20.255, 1.26, 24.398], [21.872, 5.908, 24.398], [19.447, 6.729, 24.398], [17.022, 7.549, 24.398], [22.276, 3.174, 24.398], [13.789, -1.748, 24.398], [19.043, 9.463, 24.398], [24.297, 5.088, 24.398]]}, "structure_relaxed_by_DFT": {"cell_angstrom": [[7.679, -5.195, 0.0], [7.679, 10.39, 0.0], [0.0, 0.0, 29.898]], "elements": ["W", "W", "W", "W", "W", "W", "C", "C", "C", "C", "C", "C", "C", "C", "C", "C", "C", "C", "W", "W", "W", "W", "W", "W", "W", "W", "W", "W", "W", "W", "W", "W", "W", "W", "W", "W", "W", "W", "W", "W", "W", "W", "C", "C", "C", "C", "C", "C", "C", "C", "C", "C", "C", "C", "W", "W", "W", "W", "W", "W", "W", "W", "W", "W", "W", "W", "W", "W", "W", "W", "W", "W", "W", "W", "W", "W", "W", "W", "C", "C", "C", "C", "C", "C", "C", "C", "C", "C", "C", "C", "W", "W", "W", "W", "W", "W", "W", "W", "W", "W", "W", "W", "W", "W", "W", "W", "W", "W", "Ir", "Ir", "Ir", "Ir", "Ir", "Ir", "Ir", "Ir", "Ir", "Ir", "Ir", "Ir", "Ir", "Ir", "Ir", "Ir", "Ir", "Ir", "Ir", "Ir", "Ir", "Ir", "Ir", "Ir", "Ir", "Ir", "Ir", "Ir", "Ir", "Ir", "Ir", "Ir", "Ir", "Ir", "Ir", "Ir", "Ir", "Ir", "Ir", "Ir", "Ir", "Ir", "Ir", "Ir", "Ir", "Ir", "Ir", "Ir", "Ir", "Ir", "Ir", "Ir", "Ir", "Ir", "Ir", "Ir", "Ir", "Ir", "Ir", "Ir", "Ir", "Ir", "Ir", "Ir", "Ir", "Ir", "Ir", "Ir", "Ir", "Ir", "Ir", "Ir", "Ir", "Ir", "Ir", "Ir"], "positions_angstrom": [[2.958, 3.024, 15.559], [10.619, 3.035, 15.58], [2.996, -2.114, 15.549], [6.779, 4.81, 15.552], [14.448, 4.752, 15.6], [6.824, -0.479, 15.591], [8.752, -1.281, 15.767], [8.645, 3.817, 15.672], [8.689, 9.101, 15.852], [4.828, 3.937, 15.858], [12.576, 3.806, 15.603], [4.874, -1.255, 15.624], [3.71, 1.281, 14.82], [11.364, 1.267, 14.79], [11.414, 6.486, 14.819], [7.545, 1.298, 14.776], [7.6, 6.521, 14.753], [7.559, -3.898, 14.815], [1.757, 0.447, 14.699], [9.424, 0.448, 14.628], [9.487, 5.637, 14.905], [5.623, 2.15, 14.885], [5.599, 7.28, 14.688], [5.631, -3.054, 14.798], [4.447, 4.771, 13.876], [12.094, 4.815, 13.834], [4.45, -0.331, 13.8], [8.279, -2.209, 13.857], [8.261, 2.965, 13.81], [8.311, 8.212, 13.877], [3.238, 2.179, 12.894], [10.906, 2.169, 12.88], [10.911, 7.379, 12.904], [7.025, 0.418, 12.89], [7.098, 5.604, 12.88], [7.048, -4.785, 12.907], [9.714, -0.425, 11.999], [9.72, 4.779, 12.002], [2.037, -0.419, 11.992], [5.88, 3.014, 11.994], [13.557, 3.011, 11.996], [5.879, -2.19, 11.995], [3.964, 3.91, 11.97], [11.637, 3.912, 11.959], [3.96, -1.285, 11.954], [7.794, -1.314, 11.971], [7.8, 3.874, 11.945], [7.798, 9.079, 11.98], [6.633, 1.3, 11.026], [6.635, 6.496, 11.036], [6.635, -3.9, 11.038], [2.791, 1.301, 11.033], [10.472, 1.29, 11.025], [10.473, 6.491, 11.041], [4.706, 0.432, 11.004], [4.716, 5.621, 11.034], [12.388, 5.626, 11.018], [8.55, -3.034, 11.032], [8.551, 2.166, 11.0], [8.556, 7.362, 11.042], [7.377, 4.774, 10.085], [7.377, 9.969, 10.085], [7.377, -0.422, 10.085], [3.537, 3.019, 10.085], [11.216, 3.019, 10.085], [3.537, -2.176, 10.085], [6.082, 2.163, 9.182], [6.082, 7.358, 9.182], [6.082, -3.032, 9.182], [2.242, 0.434, 9.183], [9.921, 0.434, 9.183], [9.921, 5.629, 9.183], [4.942, 4.869, 8.243], [12.62, 4.869, 8.243], [4.942, -0.327, 8.243], [8.781, -2.272, 8.242], [8.781, 2.923, 8.242], [8.781, 8.118, 8.242], [6.859, 3.91, 8.284], [6.859, 9.105, 8.284], [6.859, -1.285, 8.284], [3.019, 3.883, 8.284], [10.698, 3.883, 8.284], [3.019, -1.313, 8.284], [3.2, 1.137, 5.502], [10.879, 1.137, 5.502], [10.879, 6.332, 5.502], [7.039, 1.46, 5.5], [7.039, 6.655, 5.5], [7.039, -3.735, 5.5], [7.689, 0.428, 7.279], [7.689, 5.623, 7.279], [7.689, -4.768, 7.279], [3.85, 2.17, 7.279], [11.529, 2.17, 7.279], [11.529, 7.365, 7.279], [10.107, -0.471, 6.526], [10.107, 4.724, 6.526], [2.428, -0.471, 6.526], [6.268, 3.07, 6.526], [6.268, 8.265, 6.526], [6.268, -2.126, 6.526], [9.094, -3.071, 5.757], [9.094, 2.124, 5.757], [9.094, 7.319, 5.757], [5.256, 0.473, 5.756], [5.256, 5.668, 5.756], [12.934, 5.668, 5.756], [15.836, 0.388, 17.752], [13.369, 1.094, 17.64], [18.597, -3.414, 17.794], [16.298, -2.273, 17.533], [17.788, 2.122, 17.803], [15.405, 3.113, 17.635], [12.886, 3.738, 17.62], [18.232, -0.419, 17.699], [19.866, 4.124, 17.66], [17.409, 4.954, 17.404], [15.033, 5.816, 17.861], [20.268, 1.348, 17.601], [21.85, 6.013, 17.793], [19.427, 6.782, 17.644], [16.995, 7.612, 17.74], [22.254, 3.204, 17.766], [13.744, -1.823, 17.579], [19.082, 9.586, 17.732], [24.282, 5.158, 17.446], [16.744, -0.933, 19.924], [14.314, -0.128, 19.904], [11.904, 0.697, 19.978], [17.127, -3.718, 19.903], [18.778, 0.988, 19.966], [16.322, 1.817, 19.988], [13.91, 2.612, 19.896], [19.153, -1.784, 19.933], [20.776, 2.866, 19.914], [18.356, 3.699, 19.922], [15.925, 4.519, 19.957], [21.172, 0.133, 19.928], [22.806, 4.812, 19.933], [20.372, 5.597, 19.959], [17.936, 6.381, 19.855], [15.549, 7.314, 20.02], [22.423, 7.572, 19.911], [19.969, 8.334, 19.94], [17.552, 9.169, 19.93], [17.665, -2.189, 22.126], [15.24, -1.369, 22.126], [12.816, -0.549, 22.126], [10.391, 0.272, 22.126], [19.686, -0.275, 22.126], [17.261, 0.545, 22.126], [14.836, 1.365, 22.126], [12.411, 2.186, 22.126], [21.707, 1.639, 22.126], [19.282, 2.459, 22.126], [16.857, 3.279, 22.126], [14.432, 4.1, 22.126], [23.728, 3.553, 22.126], [21.303, 4.373, 22.126], [18.878, 5.193, 22.126], [16.453, 6.014, 22.126], [23.323, 6.287, 22.126], [20.898, 7.107, 22.126], [18.474, 7.928, 22.126], [15.779, 0.181, 24.34], [13.354, 1.001, 24.34], [18.608, -3.374, 24.34], [16.183, -2.554, 24.34], [17.8, 2.095, 24.34], [15.375, 2.915, 24.34], [12.95, 3.735, 24.34], [18.204, -0.64, 24.34], [19.821, 4.009, 24.34], [17.396, 4.829, 24.34], [14.971, 5.649, 24.34], [20.225, 1.274, 24.34], [21.842, 5.923, 24.34], [19.417, 6.743, 24.34], [16.992, 7.563, 24.34], [22.246, 3.188, 24.34], [13.758, -1.733, 24.34], [19.012, 9.477, 24.34], [24.266, 5.102, 24.34]]}, "notes_on_the_results": {"warnings": ["By PET-MAD's energies of known phases, these two would react, by 0.28 eV an atom. This is their contact before any new phase has grown."]}, "run_times": ["search of a film's placings with PET-MAD (184 atoms): 158 s on 16 vCPUs (AMD EPYC).", "r²SCAN+rVV10 relaxation of a slab, 5 runs (76 to 184 atoms): 55 to 1,369 s each on 16 vCPUs (Intel Xeon)."]}